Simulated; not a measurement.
{"material": "amorphous In₀.₆Al₀.₄O₁.₅ on GaN", "family": "amorphous insulators on GaN and silicon carbide", "design": {"channel": "GaN", "host": "In", "guest": "Al", "share": 0.4, "nitrogen": 0}, "what": "one cell of amorphous In₀.₆Al₀.₄O₁.₅", "formula": "Al19In29O72", "method": "Quenched from the melt with the learned potential PET-MAD, which also gave the vibrations, and relaxed with its cell in r²SCAN (our DFT code). The gap with vibrations is from one snapshot, so its difference from the gap at rest is noisy. A gap is at Γ. It passes over one filled level for every 20 anions, and up to as many empty ones that are spread over fewer than ten atoms. The optical permittivity is from r²SCAN in VASP.", "check_against_measurements": {"summary": "Barriers for holes were compared with 18 photoemission values from three groups, mostly of simple oxides on GaN. A change of insulator within one group's values was 0.63 eV off, against 1.03 eV for predicting no change, but among the metal oxides alone it was hardly better than predicting no change. Barriers for electrons failed the same check (1.6 eV off, no better than no change), and oxynitrides, the interface's own dipole and the other properties are unchecked.", "properties": {"barrier for holes": {"bar": "missed, with an error in a change of 0.63 eV, where 0.5 was allowed and predicting no change gives 1.03", "least_change_taken_as_resolved": "0.65 eV"}}, "failed": {"barrier for electrons": "an error in a change of 1.63 eV, against a bar of 0.50 and 1.60 for predicting no change"}}, "known_limit": "Against 12 measured cases on GaN and SiC, ten of this method's conduction edges were within about 0.8 eV, as often high as low. MgO's was about 3 eV too low, and that of an oxide of Al and Ti 1.5 eV too high. So a change in the barrier for electrons between insulators was no better than predicting none.", "caveats": ["By our own rule, a cell is partly crystallised if its cations' strongest Bragg peak is over half a perfect crystal's. Glassy ones have 0.15 to 0.4 of it, and some lie between.", "The hybrid's gaps of these glasses can miss those of real films by about 2 eV either way. Silica's is 9.9 eV against a measured 8.9 (Afanas'ev and Stesmans, 2000), and MgO's barriers on GaN are 2.3 eV for holes and 0.1 for electrons, against a measured 1.2 and 2.8 (Supardan and colleagues, 2019)."], "quench_ps": 14.4, "partly_crystallised": false, "density_g_cm3": 5.257, "optical_permittivity_zz": 3.53, "gap_ev": {"r2scan": 2.146, "hse06": 3.159, "dielectric_dependent_pbe0": 4.204, "dielectric_dependent_pbe0_with_vibrations": 4.011}, "cations": {"Al": {"anions_around": 4.105, "median_bond_angstrom": 1.775}, "In": {"anions_around": 5.448, "median_bond_angstrom": 2.158}}, "largest_force_left_ev_angstrom": 0.041, "structure_from_learned_potential": {"lattice_angstrom": [[11.714, 0.0, 0.0], [0.0, 11.714, 0.0], [0.0, 0.0, 11.714]], "sites_fractional": [["O", 0.0262, 0.5621, 0.6929], ["O", 0.5709, 0.5534, 0.2242], ["O", 0.9986, 0.3296, 0.1052], ["O", 0.698, 0.958, 0.0082], ["Al", 0.4874, 0.87, 0.7607], ["O", 0.7959, 0.6323, 0.8449], ["In", 0.2919, 0.4875, 0.9641], ["O", 0.9584, 0.1493, 0.7145], ["Al", 0.2909, 0.5232, 0.4758], ["O", 0.3837, 0.8032, 0.8453], ["O", 0.8509, 0.4811, 0.225], ["O", 0.6463, 0.7469, 0.0891], ["In", 0.7812, 0.7811, 0.7604], ["O", 0.1752, 0.1678, 0.8252], ["Al", 0.1356, 0.2671, 0.0872], ["O", 0.1079, 0.1167, 0.0585], ["Al", 0.041, 0.8364, 0.9334], ["Al", 0.2619, 0.7132, 0.8456], ["Al", 0.0685, 0.2457, 0.7599], ["Al", 0.3123, 0.7619, 0.5832], ["In", 0.5946, 0.4017, 0.8701], ["O", 0.3245, 0.5154, 0.3304], ["In", 0.4004, 0.4995, 0.7007], ["In", 0.1125, 0.1983, 0.3516], ["O", 0.2742, 0.5684, 0.8031], ["Al", 0.183, 0.0647, 0.9323], ["In", 0.9007, 0.495, 0.8021], ["O", 0.8102, 0.6918, 0.3466], ["Al", 0.0618, 0.7066, 0.6749], ["O", 0.7075, 0.0914, 0.7054], ["O", 0.3609, 0.2114, 0.6825], ["In", 0.6524, 0.2394, 0.423], ["O", 0.1457, 0.56, 0.4753], ["O", 0.6005, 0.5579, 0.4693], ["O", 0.645, 0.2929, 0.6032], ["O", 0.208, 0.7524, 0.695], ["In", 0.5771, 0.7164, 0.5474], ["Al", 0.2669, 0.2733, 0.5863], ["O", 0.5414, 0.1237, 0.0739], ["O", 0.9078, 0.9191, 0.9168], ["O", 0.5209, 0.7659, 0.3853], ["O", 0.4472, 0.8221, 0.6226], ["In", 0.7578, 0.6274, 0.0164], ["In", 0.192, 0.7188, 0.1126], ["O", 0.5173, 0.2532, 0.2906], ["O", 0.9836, 0.7885, 0.7743], ["O", 0.1204, 0.9497, 0.8627], ["O", 0.6146, 0.3485, 0.0763], ["O", 0.8061, 0.1436, 0.9617], ["O", 0.2278, 0.3222, 0.9837], ["O", 0.8608, 0.4115, 0.6338], ["Al", 0.2694, 0.44, 0.2105], ["In", 0.0286, 0.4411, 0.5566], ["O", 0.7471, 0.686, 0.6076], ["O", 0.0914, 0.8773, 0.0842], ["O", 0.329, 0.0767, 0.9667], ["O", 0.9172, 0.6902, 0.086], ["O", 0.2556, 0.2042, 0.4534], ["O", 0.4807, 0.8979, 0.0685], ["In", 0.5295, 0.1559, 0.6653], ["In", 0.9872, 0.5187, 0.1203], ["In", 0.3951, 0.145, 0.3594], ["In", 0.8802, 0.3209, 0.2924], ["O", 0.8493, 0.9167, 0.6429], ["In", 0.8014, 0.2452, 0.6942], ["O", 0.0135, 0.7405, 0.5332], ["Al", 0.8375, 0.0063, 0.013], ["O", 0.3882, 0.4485, 0.1187], ["O", 0.1293, 0.0161, 0.2891], ["O", 0.3707, 0.6229, 0.5574], ["O", 0.2349, 0.785, 0.4557], ["O", 0.3797, 0.9775, 0.4282], ["O", 0.1297, 0.3095, 0.6383], ["O", 0.352, 0.0493, 0.2129], ["In", 0.2679, 0.9084, 0.3152], ["O", 0.3215, 0.7675, 0.2213], ["Al", 0.4182, 0.0351, 0.0819], ["In", 0.5492, 0.9409, 0.4002], ["In", 0.8424, 0.7898, 0.4921], ["In", 0.5008, 0.7349, 0.9715], ["O", 0.5817, 0.5519, 0.9828], ["O", 0.5061, 0.0147, 0.7806], ["O", 0.1677, 0.5299, 0.1289], ["Al", 0.745, 0.0112, 0.5826], ["In", 0.9761, 0.978, 0.7546], ["O", 0.2031, 0.3028, 0.2213], ["Al", 0.6227, 0.8937, 0.1203], ["O", 0.7617, 0.3532, 0.8344], ["Al", 0.0556, 0.0094, 0.1581], ["O", 0.5371, 0.1168, 0.4856], ["O", 0.7789, 0.1081, 0.4723], ["O", 0.3284, 0.4075, 0.5611], ["Al", 0.1125, 0.7013, 0.4253], ["In", 0.6237, 0.0848, 0.9061], ["O", 0.4114, 0.4006, 0.8577], ["Al", 0.6012, 0.2278, 0.1652], ["O", 0.8706, 0.4838, 0.9883], ["O", 0.7329, 0.2041, 0.2432], ["In", 0.8742, 0.3032, 0.9754], ["O", 0.0179, 0.3432, 0.4103], ["O", 0.5752, 0.5083, 0.7191], ["In", 0.6933, 0.4688, 0.5881], ["O", 0.6101, 0.7996, 0.8157], ["In", 0.9191, 0.7842, 0.2346], ["O", 0.994, 0.3424, 0.8435], ["O", 0.0807, 0.7169, 0.2796], ["O", 0.3379, 0.6596, 0.0032], ["In", 0.8175, 0.047, 0.3023], ["O", 0.5435, 0.2273, 0.8409], ["In", 0.3508, 0.2305, 0.8651], ["Al", 0.5355, 0.4708, 0.1062], ["O", 0.9603, 0.1609, 0.2737], ["O", 0.9028, 0.9826, 0.1455], ["O", 0.6545, 0.9565, 0.2544], ["In", 0.716, 0.5465, 0.3278], ["O", 0.1366, 0.7187, 0.9349], ["O", 0.8989, 0.9025, 0.3654], ["O", 0.7509, 0.3868, 0.4109], ["O", 0.6674, 0.8949, 0.5246], ["In", 0.4385, 0.6524, 0.2869]]}, "structure_after_r2scan": {"lattice_angstrom": [[11.522, -0.102, 0.108], [-0.102, 11.785, -0.163], [0.108, -0.163, 11.621]], "sites_fractional": [["O", 0.0413, 0.5561, 0.6967], ["O", 0.5832, 0.5518, 0.211], ["O", 0.9905, 0.333, 0.1074], ["O", 0.6921, 0.9609, 0.0033], ["Al", 0.4796, 0.8718, 0.7603], ["O", 0.787, 0.6205, 0.8306], ["In", 0.3036, 0.4953, 0.9663], ["O", 0.9605, 0.1341, 0.714], ["Al", 0.2959, 0.5219, 0.4586], ["O", 0.3712, 0.8147, 0.8543], ["O", 0.8689, 0.4862, 0.2371], ["O", 0.6424, 0.7505, 0.0831], ["In", 0.7746, 0.7708, 0.7506], ["O", 0.1707, 0.1532, 0.8285], ["Al", 0.1277, 0.2683, 0.0813], ["O", 0.1033, 0.1162, 0.0599], ["Al", 0.0247, 0.8281, 0.9664], ["Al", 0.2414, 0.7379, 0.8324], ["Al", 0.0656, 0.2345, 0.7666], ["Al", 0.3029, 0.7663, 0.5707], ["In", 0.5867, 0.4112, 0.8382], ["O", 0.3362, 0.5168, 0.3137], ["In", 0.3854, 0.5129, 0.6946], ["In", 0.1216, 0.1988, 0.3503], ["O", 0.2863, 0.5955, 0.8199], ["Al", 0.1823, 0.0543, 0.9376], ["In", 0.9083, 0.491, 0.8055], ["O", 0.7979, 0.7049, 0.3243], ["Al", 0.0485, 0.7006, 0.6653], ["O", 0.7078, 0.0959, 0.7125], ["O", 0.3606, 0.2141, 0.6823], ["In", 0.6626, 0.2411, 0.4338], ["O", 0.1465, 0.551, 0.4608], ["O", 0.597, 0.5434, 0.4599], ["O", 0.6481, 0.2988, 0.615], ["O", 0.1956, 0.7566, 0.6854], ["In", 0.5594, 0.6974, 0.5403], ["Al", 0.2683, 0.2765, 0.5889], ["O", 0.5432, 0.1308, 0.0808], ["O", 0.9098, 0.9246, 0.923], ["O", 0.5137, 0.7569, 0.3794], ["O", 0.4393, 0.8199, 0.6219], ["In", 0.7584, 0.6338, 0.0065], ["In", 0.199, 0.72, 0.1189], ["O", 0.5264, 0.2569, 0.3024], ["O", 0.9707, 0.7774, 0.7706], ["O", 0.1248, 0.929, 0.8757], ["O", 0.6568, 0.3441, 0.095], ["O", 0.8, 0.15, 0.9662], ["O", 0.2205, 0.3283, 0.9763], ["O", 0.8658, 0.4113, 0.6354], ["Al", 0.2847, 0.4295, 0.1991], ["In", 0.0362, 0.434, 0.5585], ["O", 0.7373, 0.6808, 0.5934], ["O", 0.0828, 0.8815, 0.1104], ["O", 0.3283, 0.0801, 0.9746], ["O", 0.9217, 0.7224, 0.0546], ["O", 0.2616, 0.2062, 0.4555], ["O", 0.477, 0.9033, 0.0732], ["In", 0.5302, 0.1563, 0.6698], ["In", 0.0003, 0.5258, 0.1273], ["In", 0.4067, 0.1424, 0.3714], ["In", 0.8907, 0.3191, 0.2873], ["O", 0.849, 0.9125, 0.6468], ["In", 0.8107, 0.246, 0.7023], ["O", 0.9966, 0.7168, 0.523], ["Al", 0.8324, 0.0143, 0.0139], ["O", 0.4065, 0.4184, 0.1043], ["O", 0.1282, 0.0225, 0.3001], ["O", 0.3639, 0.6276, 0.5483], ["O", 0.2151, 0.7842, 0.4506], ["O", 0.3773, 0.9756, 0.4428], ["O", 0.13, 0.306, 0.6484], ["O", 0.355, 0.0527, 0.2244], ["In", 0.262, 0.9172, 0.3243], ["O", 0.3158, 0.779, 0.2319], ["Al", 0.4178, 0.0411, 0.0887], ["In", 0.5462, 0.9301, 0.4058], ["In", 0.8321, 0.7916, 0.4808], ["In", 0.4978, 0.7456, 0.9671], ["O", 0.5941, 0.5342, 0.9746], ["O", 0.5038, 0.0154, 0.7818], ["O", 0.184, 0.5254, 0.1204], ["Al", 0.7516, 0.012, 0.5901], ["In", 0.9828, 0.9647, 0.7617], ["O", 0.2021, 0.3025, 0.2143], ["Al", 0.6218, 0.8976, 0.1203], ["O", 0.756, 0.3598, 0.8374], ["Al", 0.0436, 0.0265, 0.1732], ["O", 0.5457, 0.1142, 0.4906], ["O", 0.7903, 0.1116, 0.4838], ["O", 0.3212, 0.4128, 0.5547], ["Al", 0.102, 0.6858, 0.4131], ["In", 0.6216, 0.0931, 0.9084], ["O", 0.4002, 0.4061, 0.8379], ["Al", 0.6129, 0.2264, 0.1772], ["O", 0.8815, 0.4991, 0.9937], ["O", 0.7425, 0.1985, 0.2552], ["In", 0.844, 0.3191, 0.9924], ["O", 0.02, 0.3318, 0.4142], ["O", 0.565, 0.5246, 0.7009], ["In", 0.7011, 0.4734, 0.582], ["O", 0.5999, 0.7952, 0.812], ["In", 0.9222, 0.7952, 0.2211], ["O", 0.9782, 0.3291, 0.8453], ["O", 0.0656, 0.6859, 0.264], ["O", 0.3762, 0.6475, 0.0564], ["In", 0.8186, 0.0449, 0.3122], ["O", 0.5353, 0.2332, 0.8484], ["In", 0.3436, 0.233, 0.8673], ["Al", 0.556, 0.4559, 0.0987], ["O", 0.9709, 0.1544, 0.2608], ["O", 0.8904, 0.984, 0.1478], ["O", 0.6524, 0.9572, 0.258], ["In", 0.7197, 0.5457, 0.3234], ["O", 0.14, 0.7226, 0.9492], ["O", 0.9103, 0.9047, 0.3659], ["O", 0.7613, 0.3888, 0.4117], ["O", 0.6717, 0.8978, 0.5239], ["In", 0.4458, 0.6596, 0.2449]]}, "run_times": ["r²SCAN and HSE06 on the channel's crystal in our DFT code (4 atoms): 11 s on 16 vCPUs (Intel Xeon).", "melt, quench and vibrations of the glass with PET-MAD, 6 runs (120 atoms): 2,015 to 5,563 s each on 4 vCPUs (AMD EPYC).", "r²SCAN relaxation of the glass in our DFT code, 6 runs (120 atoms): 135 to 402 s each on 16 vCPUs (Intel Xeon).", "levels of the glass in our DFT code, once with HSE06 and twice with dielectric-dependent PBE0, 6 runs (120 atoms): 400 to 632 s each on 16 vCPUs (Intel Xeon).", "melt and quench of the insulator on the channel with PET-MAD, 10 runs (302 atoms): 809 to 1,799 s each on 16 vCPUs (AMD EPYC, Intel Xeon).", "r²SCAN relaxation of the stack in our DFT code, 10 runs (392 atoms): 377 to 898 s each on 16 vCPUs (Intel Xeon)."]}